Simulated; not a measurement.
{"series": "The ions of M(CO)4(PF3), in the gas", "what_changes": "the central atom, M", "about": "These values are gathered from the members' own records, and the series may have further members that aren't given here. A pair of members is compared in the methods that have both. The methods disagree on it if two put it in opposite orders, each by more than any stated margin, and it's otherwise too close to tell if one is within that margin. Signs are counted likewise. A percentage is null where the mean size is within the margin. Agreement between methods doesn't show that they're right.", "quantities": [{"quantity": "the vertical ionisation energy, in eV", "methods_and_checks": ["Single points in PySCF, in a triple-zeta basis with diffuse functions (quadruple zeta for CCSD(T)), on ωB97X-D3(BJ) structures, with a shared spin–orbit shift and, unless the value is vertical, zero-point energy. A member may never have been made. The check that follows covers only the members that are marked as within it. On 24 measured vertical ionisation energies of transition metals' compounds (d⁰ and d¹⁰ halides and oxides, metallocenes and two carbonyls), ωB97M-V is off by a mean of 0.22 eV (2.3%), which passes the limit of 5% that was set beforehand, as do its trends."], "members": [{"member": "Cr(CO)4(PF3)", "ωB97M-V": 8.12, "PBE0-D3(BJ)": 8.37, "r²SCAN-D4": 8.57, "B2GP-PLYP-D3(BJ)": 9.14}, {"member": "Mo(CO)4(PF3)", "ωB97M-V": 8.35, "PBE0-D3(BJ)": 8.64, "r²SCAN-D4": 8.73, "B2GP-PLYP-D3(BJ)": 8.74}, {"member": "W(CO)4(PF3)", "note": "ωB97M-V lies 0.32 eV outside the other functionals' range for this value, so the main value is unsure. In smaller compounds of transition metals where it did so, CCSD(T) usually lay towards the others.", "ωB97M-V": 8.23, "PBE0-D3(BJ)": 8.54, "r²SCAN-D4": 8.63, "B2GP-PLYP-D3(BJ)": 8.6}, {"member": "Fe(CO)4(PF3)", "note": "The double hybrid lies 1.27 eV outside the other functionals' range for this value. Either side may be wrong, as where one determinant describes a species badly.", "ωB97M-V": 8.34, "PBE0-D3(BJ)": 8.52, "r²SCAN-D4": 8.73, "B2GP-PLYP-D3(BJ)": 10.0}, {"member": "Ru(CO)4(PF3)", "ωB97M-V": 8.44, "PBE0-D3(BJ)": 8.54, "r²SCAN-D4": 8.55, "B2GP-PLYP-D3(BJ)": 8.74}], "agreement": {"margin": 0.05, "all methods": {"on_each_member's_sign": {"agree": 5, "disagree": 0}, "on_each_pair's_order": {"agree": 2, "disagree": 7, "too_close_to_tell": 1}}, "PBE0-D3(BJ) against ωB97M-V": {"on_each_member's_sign": {"agree": 5, "disagree": 0}, "on_each_pair's_order": {"agree": 5, "disagree": 1, "too_close_to_tell": 4}, "mean_difference": 0.226, "mean_absolute_difference_as_percent_of_the_mean_size": 2.7, "mean_absolute_difference_in_changes_between_members_as_percent_of_their_mean_size": 69.7}, "r²SCAN-D4 against ωB97M-V": {"on_each_member's_sign": {"agree": 5, "disagree": 0}, "on_each_pair's_order": {"agree": 5, "disagree": 3, "too_close_to_tell": 2}, "mean_difference": 0.346, "mean_absolute_difference_as_percent_of_the_mean_size": 4.2, "mean_absolute_difference_in_changes_between_members_as_percent_of_their_mean_size": 92.1}, "B2GP-PLYP-D3(BJ) against ωB97M-V": {"on_each_member's_sign": {"agree": 5, "disagree": 0}, "on_each_pair's_order": {"agree": 4, "disagree": 4, "too_close_to_tell": 2}, "mean_difference": 0.748, "mean_absolute_difference_as_percent_of_the_mean_size": 9.0, "mean_absolute_difference_in_changes_between_members_as_percent_of_their_mean_size": 443.4}}}, {"quantity": "the adiabatic ionisation energy, in eV", "methods_and_checks": ["Single points in PySCF, in a triple-zeta basis with diffuse functions (quadruple zeta for CCSD(T)), on ωB97X-D3(BJ) structures, with a shared spin–orbit shift and, unless the value is vertical, zero-point energy. A member may never have been made. Each ion has the lowest form that any start reached. Other isomers weren't searched for, and may lie lower. The check that follows covers only the members that are marked as within it. On 23 measured adiabatic ionisation energies of transition metals' compounds (small oxides, carbonyls, Cp compounds and three monofluorides), ωB97M-V is off by a mean of 0.22 eV (2.9%), which passes the limit of 5% that was set beforehand, as do its trends."], "members": [{"member": "Cr(CO)4(PF3)", "note": "The methods disagree on the spin of Cr(CO)4(PF3)⁺: the quartet is lower in ωB97M-V, by up to 0.02 eV. The relaxed Cr(CO)4(PF3)⁺ is taken as the doublet in every method. ωB97M-V lies 0.43 eV outside the other functionals' range for this value, so the main value is unsure. In smaller compounds of transition metals where it did so, CCSD(T) usually lay towards the others.", "ωB97M-V": 7.55, "PBE0-D3(BJ)": 7.98, "r²SCAN-D4": 8.31, "B2GP-PLYP-D3(BJ)": 8.9}, {"member": "Mo(CO)4(PF3)", "note": "ωB97M-V lies 0.38 eV outside the other functionals' range for this value, so the main value is unsure. In smaller compounds of transition metals where it did so, CCSD(T) usually lay towards the others.", "ωB97M-V": 7.94, "PBE0-D3(BJ)": 8.32, "r²SCAN-D4": 8.46, "B2GP-PLYP-D3(BJ)": 8.46}, {"member": "W(CO)4(PF3)", "note": "ωB97M-V lies 0.38 eV outside the other functionals' range for this value, so the main value is unsure. In smaller compounds of transition metals where it did so, CCSD(T) usually lay towards the others.", "ωB97M-V": 7.97, "PBE0-D3(BJ)": 8.35, "r²SCAN-D4": 8.48, "B2GP-PLYP-D3(BJ)": 8.43}, {"member": "Fe(CO)4(PF3)", "note": "The double hybrid lies 1.42 eV outside the other functionals' range for this value. Either side may be wrong, as where one determinant describes a species badly.", "ωB97M-V": 7.39, "PBE0-D3(BJ)": 7.68, "r²SCAN-D4": 8.09, "B2GP-PLYP-D3(BJ)": 9.5}, {"member": "Ru(CO)4(PF3)", "ωB97M-V": 7.45, "PBE0-D3(BJ)": 7.59, "r²SCAN-D4": 7.69, "B2GP-PLYP-D3(BJ)": 7.84}], "agreement": {"margin": 0.05, "all methods": {"on_each_member's_sign": {"agree": 5, "disagree": 0}, "on_each_pair's_order": {"agree": 3, "disagree": 6, "too_close_to_tell": 1}}, "PBE0-D3(BJ) against ωB97M-V": {"on_each_member's_sign": {"agree": 5, "disagree": 0}, "on_each_pair's_order": {"agree": 8, "disagree": 1, "too_close_to_tell": 1}, "mean_difference": 0.324, "mean_absolute_difference_as_percent_of_the_mean_size": 4.2, "mean_absolute_difference_in_changes_between_members_as_percent_of_their_mean_size": 40.6}, "r²SCAN-D4 against ωB97M-V": {"on_each_member's_sign": {"agree": 5, "disagree": 0}, "on_each_pair's_order": {"agree": 8, "disagree": 1, "too_close_to_tell": 1}, "mean_difference": 0.546, "mean_absolute_difference_as_percent_of_the_mean_size": 7.1, "mean_absolute_difference_in_changes_between_members_as_percent_of_their_mean_size": 74.5}, "B2GP-PLYP-D3(BJ) against ωB97M-V": {"on_each_member's_sign": {"agree": 5, "disagree": 0}, "on_each_pair's_order": {"agree": 3, "disagree": 6, "too_close_to_tell": 1}, "mean_difference": 0.966, "mean_absolute_difference_as_percent_of_the_mean_size": 12.6, "mean_absolute_difference_in_changes_between_members_as_percent_of_their_mean_size": 262.4}}}, {"quantity": "the adiabatic electron affinity, in eV", "methods_and_checks": ["Single points in PySCF, in a triple-zeta basis with diffuse functions (quadruple zeta for CCSD(T)), on ωB97X-D3(BJ) structures, with a shared spin–orbit shift and, unless the value is vertical, zero-point energy. A member may never have been made. Each ion has the lowest form that any start reached. Other isomers weren't searched for, and may lie lower. The check that follows covers only the members that are marked as within it. On 36 measured adiabatic electron affinities of transition metals' compounds (mostly oxides and carbonyls, with only two halides), ωB97M-V is off by a mean of 0.20 eV (9.8%), which passes the limit of 12% that was set beforehand, as do its trends."], "members": [{"member": "Cr(CO)4(PF3)", "note": "In the reference determinant of B2GP-PLYP-D3(BJ), Cr(CO)4(PF3)⁻ is a mixture of spins (⟨S²⟩ is 0.94, against 0.75 for a pure doublet), which makes B2GP-PLYP-D3(BJ) less sure.", "ωB97M-V": 2.15, "PBE0-D3(BJ)": 2.41, "r²SCAN-D4": 2.57, "B2GP-PLYP-D3(BJ)": 2.36}, {"member": "Mo(CO)4(PF3)", "ωB97M-V": 2.01, "PBE0-D3(BJ)": 2.16, "r²SCAN-D4": 2.27, "B2GP-PLYP-D3(BJ)": 2.16}, {"member": "W(CO)4(PF3)", "ωB97M-V": 2.24, "PBE0-D3(BJ)": 2.36, "r²SCAN-D4": 2.46, "B2GP-PLYP-D3(BJ)": 2.29}, {"member": "Fe(CO)4(PF3)", "note": "In ωB97M-V the form found of Fe(CO)4(PF3)⁻ lies 0.06 eV above Fe(CO)3(PF3)⁻ and CO, so it's at best metastable, and a loose complex of those would be lower. The methods disagree on the form of Fe(CO)4(PF3)⁻: another is lower in ωB97M-V, by up to 0.15 eV. The double hybrid lies 1.22 eV outside the other functionals' range for this value. Either side may be wrong, as where one determinant describes a species badly. Its own record has more doubts.", "ωB97M-V": 0.76, "PBE0-D3(BJ)": 0.96, "r²SCAN-D4": 1.15, "B2GP-PLYP-D3(BJ)": -0.46}, {"member": "Ru(CO)4(PF3)", "ωB97M-V": 0.72, "PBE0-D3(BJ)": 0.93, "r²SCAN-D4": 1.09, "B2GP-PLYP-D3(BJ)": 0.85}], "agreement": {"margin": 0.05, "all methods": {"on_each_member's_sign": {"agree": 4, "disagree": 1}, "on_each_pair's_order": {"agree": 8, "disagree": 2}}, "PBE0-D3(BJ) against ωB97M-V": {"on_each_member's_sign": {"agree": 5, "disagree": 0}, "on_each_pair's_order": {"agree": 8, "disagree": 0, "too_close_to_tell": 2}, "mean_difference": 0.188, "mean_absolute_difference_as_percent_of_the_mean_size": 11.9, "mean_absolute_difference_in_changes_between_members_as_percent_of_their_mean_size": 7.7}, "r²SCAN-D4 against ωB97M-V": {"on_each_member's_sign": {"agree": 5, "disagree": 0}, "on_each_pair's_order": {"agree": 8, "disagree": 1, "too_close_to_tell": 1}, "mean_difference": 0.332, "mean_absolute_difference_as_percent_of_the_mean_size": 21.1, "mean_absolute_difference_in_changes_between_members_as_percent_of_their_mean_size": 12.0}, "B2GP-PLYP-D3(BJ) against ωB97M-V": {"on_each_member's_sign": {"agree": 4, "disagree": 1}, "on_each_pair's_order": {"agree": 8, "disagree": 1, "too_close_to_tell": 1}, "mean_difference": -0.136, "mean_absolute_difference_as_percent_of_the_mean_size": 22.3, "mean_absolute_difference_in_changes_between_members_as_percent_of_their_mean_size": 66.8}}}, {"quantity": "the peak of the total cross section for ionisation by electrons, in Å²", "methods_and_checks": ["The binary-encounter-Bethe (BEB) model, on PySCF's Hartree–Fock orbitals with its threshold moved to DFT's ionisation energy, or on G₀W₀'s levels from ωB97X-D3(BJ). Both have core potentials beyond Ne. On 1 measured peak cross section of a transition metal's compound, BEB on Hartree–Fock's levels is off by 0.30 Å² (2.0%), but that is too few to judge."], "members": [{"member": "Cr(CO)4(PF3)", "BEB on Hartree–Fock's levels": 18.6, "BEB on G₀W₀'s levels": 22.0}, {"member": "Mo(CO)4(PF3)", "BEB on Hartree–Fock's levels": 19.9, "BEB on G₀W₀'s levels": 23.7}, {"member": "W(CO)4(PF3)", "BEB on Hartree–Fock's levels": 20.1, "BEB on G₀W₀'s levels": 23.9}, {"member": "Fe(CO)4(PF3)", "BEB on Hartree–Fock's levels": 17.3, "BEB on G₀W₀'s levels": 21.1}, {"member": "Ru(CO)4(PF3)", "BEB on Hartree–Fock's levels": 19.1, "BEB on G₀W₀'s levels": 23.0}], "agreement": {"BEB on G₀W₀'s levels against BEB on Hartree–Fock's levels": {"on_each_member's_sign": {"agree": 5, "disagree": 0}, "on_each_pair's_order": {"agree": 10, "disagree": 0}, "mean_difference": 3.74, "mean_absolute_difference_as_percent_of_the_mean_size": 19.7, "mean_absolute_difference_in_changes_between_members_as_percent_of_their_mean_size": 14.5}}}, {"quantity": "the mean static electronic polarisability, in Å³", "methods_and_checks": ["ωB97M-V without its VV10 term, in PySCF, with all electrons in x2c-TZVPPall and diffuse functions. The polarisability is the electronic part alone, from the dipole in small static fields. The check that follows covers only the members that are marked as within it. On 16 measured polarisabilities (of hydrides, halides, three metallocenes and OsO4), ωB97M-V is off by a mean of 0.31 Å³ (3.6%), which passes the limit of 6% that was set beforehand, as do its trends."], "members": [{"member": "Cr(CO)4(PF3)", "ωB97M-V": 17.9}, {"member": "Mo(CO)4(PF3)", "ωB97M-V": 19.8}, {"member": "W(CO)4(PF3)", "ωB97M-V": 20.6}, {"member": "Fe(CO)4(PF3)", "ωB97M-V": 16.4}, {"member": "Ru(CO)4(PF3)", "ωB97M-V": 17.8}]}]}